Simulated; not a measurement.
{"formula": "Sn2Te2Se", "space_group": "R-3m", "property": "one free layer's structure and bands, and the energy to peel it off the crystal", "method": {"name": "r²SCAN+rVV10", "program": "dft", "known_error": "In our tests its exfoliation energies lay within the wide scatter of measurements for three crystals and 35% under the one measurement for a fourth, and of gapless layers only graphene has been compared, whose work function it put 0.3 eV too low."}, "notes": ["The layer's values leave out spin–orbit coupling.", "The shortest contact between the crystal's layers is Te–Te.", "The layer was relaxed with about 14 Å of vacuum between its images, keeping its symmetry, and wasn't tested for distortions or unstable vibrations. Its cell is converged to about 0.3% by its stress, with any steps made between relaxations in fixed cells.", "The space group and the ground state are the bulk crystal's, as are the sizes of the errors in the later notes, though their warnings about the method hold for the layer too."], "caution": "Some of these results are doubtful; see the notes after them.", "values": {"exfoliation_energy_meV_per_Å2": 21.4, "exfoliation_energy_meV_per_atom": 64, "exfoliation_energy_from_a_better_stacking_meV_per_Å2": 23.2, "layer_band_gap_eV": 0.0, "layer_states_at_fermi_level_per_eV_per_atom": 0.44, "layer_work_function_eV": 4.89, "layer_magnetic_order": "none", "layer_thickness_between_outermost_nuclei_Å": 6.78, "layer_strain_when_freed_percent": 0.0, "layer_spacing_in_the_crystal_Å": 9.88, "shortest_contact_between_layers_Å": 3.87}, "structure": {"free_layer": {"layer_group_in_its_standard_setting": "p-3m1", "cell": {"a": 4.171, "b": 4.171, "gamma": 120.0}, "columns": ["element", "x", "y", "height_Å"], "atoms": [["Sn", 0.6667, 0.3333, -1.731], ["Sn", 0.3333, 0.6667, 1.731], ["Te", 0.3333, 0.6667, -3.389], ["Te", 0.6667, 0.3333, 3.389], ["Se", 0.0, 0.0, 0.0]], "relaxed_in": "r²SCAN+rVV10"}, "bulk_crystal": {"cell": {"a": 4.171, "c": 29.646}, "sites": [["Sn", "6c", 0, 0, 0.3924], ["Te", "6c", 0, 0, 0.2178], ["Se", "3a", 0, 0, 0]], "relaxed_in": "r²SCAN+rVV10", "starting_structure": "a calculated one from the Alexandria database"}}, "ground_state": {"method": "r²SCAN+rVV10", "program": "dft", "energy_above_hull_meV_per_atom": 13, "magnetic_order": "none"}, "notes_on_the_results": {"notes": ["By an estimate from runs of rigid layers, the crystal would gain 1.8 meV/Å² by sliding its layers to another stacking."]}, "run_times": {"this_property": ["r²SCAN+rVV10 single point, 5 runs (5 atoms): from 7 s (169 k-points, cell with vacuum) to 49 s (1,183 k-points) on 4 vCPUs (AMD EPYC), summing to 99 s.", "r²SCAN+rVV10 single point (5 atoms, 1,183 k-points): 20 s on 16 vCPUs (AMD EPYC).", "r²SCAN+rVV10 relaxation in a fixed cell, 2 runs (5 atoms, 169 k-points, cell with vacuum): 9 s (6 steps) and 10 s (5 steps) on 16 vCPUs (AMD EPYC).", "r²SCAN+rVV10 single point with band energies (5 atoms, 169 k-points, bands at 102 k-points, cell with vacuum): 11 s on 16 vCPUs (AMD EPYC).", "Together these used 20 vCPU-minutes."]}}